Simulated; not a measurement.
{"formula": "SrCo(PO4)2", "space_group": "C2/m", "property": "infrared spectrum", "method": {"name": "r²SCAN+U (U = 2.3 eV on Co), from the harmonic vibrations at Γ and the Born charges, with those charges from Berry phases, and with the electronic permittivity in HSE06", "program": "dft", "known_error": "In our tests of r²SCAN on 200 measured infrared and Raman lines of 41 crystals, half of the frequencies were within 1.6% and nine in ten within 7%, soft ones worst, but no intensity was compared with a measurement; none of those tests was on a magnet."}, "notes": ["In our tests HSE06's electronic permittivity was 5% below the measured one in MnO, and 7 to 25% below PBEsol+U's in four oxides.", "By symmetry, the optical modes are 9Ag + 6Bg, seen in Raman spectra alone; and 7Au + 11Bu, seen in infrared spectra alone.", "Only a few kinds of bond are examined in naming a mode's motion, so it may also stretch others.", "The lines are at their harmonic, transverse frequencies. Stability away from Γ wasn't calculated. Intensities are areas, averaged over directions and for a mole of the formula as it's written. A relative one has the largest as 100, and is null where symmetry forbids the line. Brackets give the direction of the field that is absorbed. Only the main shares of the kinetic energy are given.", "The remaining notes are on the crystal's structure and ground state.", "In our tests on oxides, the gap in r²SCAN with a U missed measured ones by 0.5 eV on average, and was about as often too wide as too narrow.", "r²SCAN+U can choose the wrong magnetic order, or give one to a crystal that really has none."], "structure": {"cell": {"a": 7.699, "b": 5.089, "c": 7.319, "beta": 94.97}, "sites": [["Sr", "2a", 0, 0, 0], ["Co", "2c", 0, 0, 0.5], ["P", "4i", 0.3721, 0, 0.7037], ["O", "4i", 0.2349, 0, 0.5371], ["O", "4i", 0.3105, 0, 0.894], ["O", "8j", 0.0133, 0.2505, 0.3114]], "relaxed_in": "r²SCAN+U (U = 2.3 eV on Co)", "starting_structure": "a calculated one from the Alexandria database"}, "values": {"infrared_active_lines": 18, "strongest_line_cm-1": 915, "its_intensity_km_per_mol": 4916, "total_intensity_km_per_mol": 14264, "highest_polar_longitudinal_frequency_cm-1": 1163, "lines": [{"frequency_cm-1": 67, "symmetry": "Au (∥ b)", "relative_intensity": 3, "raman_active": false, "kinetic_energy": "Sr 62%, O 29%"}, {"frequency_cm-1": 100, "symmetry": "Bu (⊥ b)", "relative_intensity": 0, "raman_active": false, "kinetic_energy": "Sr 72%"}, {"frequency_cm-1": 117, "symmetry": "Bg", "relative_intensity": null, "raman_active": true, "kinetic_energy": "O 100%", "motion": "turns PO₄ groups"}, {"frequency_cm-1": 175, "symmetry": "Au (∥ b)", "relative_intensity": 0, "raman_active": false, "kinetic_energy": "O 79%", "motion": "turns PO₄ groups"}, {"frequency_cm-1": 180, "symmetry": "Bu (⊥ b)", "relative_intensity": 5, "raman_active": false, "kinetic_energy": "Sr 69%, O 20%"}, {"frequency_cm-1": 196, "symmetry": "Ag", "relative_intensity": null, "raman_active": true, "kinetic_energy": "O 71%, P 29%", "motion": "shifts PO₄ groups"}, {"frequency_cm-1": 205, "symmetry": "Bg", "relative_intensity": null, "raman_active": true, "kinetic_energy": "O 74%, P 26%", "motion": "shifts PO₄ groups"}, {"frequency_cm-1": 241, "symmetry": "Bu (⊥ b)", "relative_intensity": 5, "raman_active": false, "kinetic_energy": "O 79%", "motion": "turns PO₄ groups"}, {"frequency_cm-1": 241, "symmetry": "Ag", "relative_intensity": null, "raman_active": true, "kinetic_energy": "O 73%, P 27%", "motion": "shifts PO₄ groups"}, {"frequency_cm-1": 278, "symmetry": "Au (∥ b)", "relative_intensity": 2, "raman_active": false, "kinetic_energy": "O 98%", "motion": "turns PO₄ groups"}, {"frequency_cm-1": 295, "symmetry": "Bg", "relative_intensity": null, "raman_active": true, "kinetic_energy": "O 96%", "motion": "turns PO₄ groups"}, {"frequency_cm-1": 364, "symmetry": "Au (∥ b)", "relative_intensity": 15, "raman_active": false, "kinetic_energy": "Co 53%, O 47%"}, {"frequency_cm-1": 368, "symmetry": "Bu (⊥ b)", "relative_intensity": 13, "raman_active": false, "kinetic_energy": "Co 51%, O 38%"}, {"frequency_cm-1": 383, "symmetry": "Ag", "relative_intensity": null, "raman_active": true, "kinetic_energy": "O 82%, P 18%"}, {"frequency_cm-1": 423, "symmetry": "Bu (⊥ b)", "relative_intensity": 2, "raman_active": false, "kinetic_energy": "O 71%, Co 16%", "motion": "bends PO₄ groups"}, {"frequency_cm-1": 450, "symmetry": "Ag", "relative_intensity": null, "raman_active": true, "kinetic_energy": "O 95%", "motion": "bends PO₄ groups"}, {"frequency_cm-1": 467, "symmetry": "Au (∥ b)", "relative_intensity": 4, "raman_active": false, "kinetic_energy": "O 88%", "motion": "bends PO₄ groups"}, {"frequency_cm-1": 489, "symmetry": "Bg", "relative_intensity": null, "raman_active": true, "kinetic_energy": "O 100%", "motion": "bends PO₄ groups"}, {"frequency_cm-1": 513, "symmetry": "Bu (⊥ b)", "relative_intensity": 2, "raman_active": false, "kinetic_energy": "O 41%, Co 36%, P 22%"}, {"frequency_cm-1": 523, "symmetry": "Ag", "relative_intensity": null, "raman_active": true, "kinetic_energy": "O 69%, P 31%", "motion": "bends PO₄ groups"}, {"frequency_cm-1": 531, "symmetry": "Bg", "relative_intensity": null, "raman_active": true, "kinetic_energy": "O 66%, P 34%", "motion": "bends PO₄ groups"}, {"frequency_cm-1": 538, "symmetry": "Bu (⊥ b)", "relative_intensity": 20, "raman_active": false, "kinetic_energy": "O 73%, Co 16%", "motion": "bends PO₄ groups"}, {"frequency_cm-1": 572, "symmetry": "Au (∥ b)", "relative_intensity": 0, "raman_active": false, "kinetic_energy": "O 56%, P 29%", "motion": "bends PO₄ groups"}, {"frequency_cm-1": 625, "symmetry": "Ag", "relative_intensity": null, "raman_active": true, "kinetic_energy": "O 78%, P 22%", "motion": "bends PO₄ groups"}, {"frequency_cm-1": 677, "symmetry": "Bu (⊥ b)", "relative_intensity": 6, "raman_active": false, "kinetic_energy": "O 61%, P 23%, Co 16%", "motion": "bends PO₄ groups"}, {"frequency_cm-1": 915, "symmetry": "Bg", "relative_intensity": null, "raman_active": true, "kinetic_energy": "O 63%, P 37%", "motion": "stretches P–O antisymmetrically"}, {"frequency_cm-1": 915, "symmetry": "Bu (⊥ b)", "relative_intensity": 100, "raman_active": false, "kinetic_energy": "O 71%, P 29%", "motion": "stretches P–O antisymmetrically"}, {"frequency_cm-1": 924, "symmetry": "Au (∥ b)", "relative_intensity": 77, "raman_active": false, "kinetic_energy": "O 64%, P 36%", "motion": "stretches P–O antisymmetrically"}, {"frequency_cm-1": 940, "symmetry": "Ag", "relative_intensity": null, "raman_active": true, "kinetic_energy": "O 73%, P 27%", "motion": "stretches P–O antisymmetrically"}, {"frequency_cm-1": 975, "symmetry": "Bu (⊥ b)", "relative_intensity": 7, "raman_active": false, "kinetic_energy": "O 96%", "motion": "stretches P–O symmetrically"}, {"frequency_cm-1": 984, "symmetry": "Ag", "relative_intensity": null, "raman_active": true, "kinetic_energy": "O 100%", "motion": "stretches P–O symmetrically"}, {"frequency_cm-1": 1090, "symmetry": "Bu (⊥ b)", "relative_intensity": 28, "raman_active": false, "kinetic_energy": "O 61%, P 39%", "motion": "stretches P–O antisymmetrically"}, {"frequency_cm-1": 1153, "symmetry": "Ag", "relative_intensity": null, "raman_active": true, "kinetic_energy": "O 59%, P 41%", "motion": "stretches P–O antisymmetrically"}]}, "ground_state": {"method": "r²SCAN+U", "program": "dft", "energy_above_hull_meV_per_atom": 88, "magnetic_order": "antiferromagnetic"}, "notes_on_the_results": {"notes": ["The Born charges, as means over directions and each element's atoms, are 2.74 for Sr, 4.01 for Co, 4.57 for P and −1.99 for O. A line's dipole needn't follow from the mean Born charges, since their principal values run from 2.17 to 3.73 for Sr, from 2.08 to 5.94 for Co, from 2.62 to 5.72 for P and from −4.64 to −0.53 for O."]}, "run_times": {"this_property": ["r²SCAN+U finite-difference Γ-point phonons with their ground state (24 atoms, 80 k-points, spin-polarised): 6.8 min on 16 vCPUs (AMD EPYC).", "r²SCAN+U single point with Berry-phase polarisation, 23 runs (24 atoms, 320 k-points, spin-polarised): 46 s to 5.5 min each on 16 vCPUs, summing to 48 min.", "HSE06 single point (24 atoms, 36 k-points, spin-polarised): 8.0 min on 16 vCPUs (Intel Xeon).", "HSE06 DFPT permittivity and Born charges with their ground state (24 atoms, 36 k-points, further k-points of its own for the field's response, spin-polarised): 11 min on 32 vCPUs (Intel Xeon).", "Together these used 22 vCPU-hours."]}}